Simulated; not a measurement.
{"formula": "Co2RhGa3", "space_group": "P4/mmm", "property": "Bader charges", "method": {"name": "r²SCAN, with Bader's analysis of the density", "program": "our DFT code", "known_error": "In our tests on over 100 crystals, our DFT code's and VASP's mean charges of an element differed by 0.01 e in the median, and by about 0.3 e at most, in perchlorates, where our DFT code's match a calculation with all the electrons."}, "notes": ["Sites are numbered by element in the order of the structure's list, and are given only where an element's atoms differ by 0.05 e or more.", "A Bader charge is not an oxidation state: in a salt it's usually smaller, and in an alloy it also counts how the atoms share the space.", "Our own script averages the atoms' charges, and gives any maximum of the density on a bond between two like atoms of a non-metal or metalloid to those atoms.", "Electrons between the atoms, as in an electride, count as an atom's unless the density has a maximum there.", "The remaining notes are on the crystal's structure and ground state.", "r²SCAN puts the magnetic metals Cr, Fe and Co too low in energy beside many of their compounds, so one that has been made can seem unstable, most of all where that element is among its competing phases.", "r²SCAN can give a metal moments that are too large, or that the real one lacks, and can choose the wrong order."], "structure": {"cell": {"a": 2.934, "c": 8.57}, "sites": [["Co", "2g", 0, 0, 0.3392], ["Rh", "1a", 0, 0, 0], ["Ga", "1d", 0.5, 0.5, 0.5], ["Ga", "2h", 0.5, 0.5, 0.1805]], "relaxed_in": "r²SCAN", "starting_structure": "a calculated one from the Alexandria database"}, "values": {"mean_charges_e": {"Co": -0.31, "Rh": -0.69, "Ga": 0.44}, "charges_of_unlike_sites_e": {"Ga1": 0.32, "Ga2": 0.5}, "mean_basin_volumes_Å3": {"Co": 12.0, "Rh": 16.0, "Ga": 11.2}}, "ground_state": {"method": "r²SCAN", "program": "our DFT code", "energy_above_hull_meV_per_atom": 5, "magnetic_order": "antiferromagnetic"}, "run_times": {"this_property": ["Our DFT code, r²SCAN single point with Bader charges (6 atoms, 1,152 k-points, spin-polarised): 1.9 min on 4 vCPUs (AMD EPYC)."]}}